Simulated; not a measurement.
{"formula": "Mg6Pt5Au", "space_group": "Cmmm", "property": "plasma frequency and Fermi velocity", "method": {"name": "r²SCAN", "program": "The DFT code and BoltzTraP2 26.3.1", "known_error": "In our tests on 28 metals, its plasma frequencies missed the measured ones by 13% in the median and were mostly too high, most of all in the magnets Fe and FeSn, at 1.7 and 2.6 times the measured."}, "notes": ["BoltzTraP2 interpolated the bands from 1326 irreducible k-points. The sums over the Fermi surface are at 300 K, without spin–orbit coupling. The plasma frequency is Drude's, unscreened. All electrons are taken to have one mean free path λ, which isn't calculated. Correlations that make electrons heavier are left out."], "values": {"plasma_frequency_eV": 6.89, "rms_fermi_velocity_1e5_m_per_s": 11.5, "resistivity_times_mean_free_path_1e-16_ohm_m2": 12.6, "lowest_plasma_frequency_eV": 6.2, "highest_plasma_frequency_eV": 7.98, "resistivity_times_mean_free_path_along_best_axis_1e-16_ohm_m2": 9.49, "resistivity_times_mean_free_path_along_worst_axis_1e-16_ohm_m2": 15.1}, "structure": {"cell": {"a": 4.195, "b": 12.58, "c": 7.155}, "sites": [["Mg", "4k", 0, 0, 0.2423], ["Mg", "8n", 0, 0.3313, 0.2452], ["Pt", "2b", 0.5, 0, 0], ["Pt", "4i", 0, 0.1663, 0], ["Pt", "4j", 0, 0.167, 0.5], ["Au", "2c", 0.5, 0, 0.5]], "relaxed_in": "r²SCAN", "starting_structure": "a calculated one from the Alexandria database"}, "ground_state": {"method": "r²SCAN", "program": "dft", "energy_above_hull_meV_per_atom": 10, "magnetic_order": "none"}, "notes_on_the_results": {"notes": ["The plasma frequency is 7.98 eV along c, 6.35 along b and 6.20 along a, with a root mean square of 6.89. On their own k-mesh, these sums have 0.22 states per eV and atom at the Fermi level.", "The resistivity times λ is 9.49 × 10⁻¹⁶ Ω m² along c, 15.1 along a and 15.1 along b, with a harmonic mean of 12.6.", "The remaining notes are on the crystal's structure and ground state.", "The crystal's relaxation began in space group P2/m with 12 atoms in the primitive cell, and ended within 0.03 Å of the higher symmetry of space group Cmmm."]}, "run_times": {"this_property": ["r²SCAN single point with band energies, 8 runs (12 atoms, 240 k-points): from 10 s (bands at 83 k-points) to 24 s (bands at 320 k-points) on 16 vCPUs (AMD EPYC), summing to 2.4 min.", "BoltzTraP2, band interpolation and Boltzmann transport, 4 runs (12 atoms, 7 bands): from 13 s (192 irreducible k-points) to 17 s (484 irreducible k-points) on 4 vCPUs (AMD EPYC), summing to 60 s.", "Together these used 43 vCPU-minutes."]}}